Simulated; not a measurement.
{"film": "amorphous In–Ga–Zn oxide (In:Ga:Zn = 2:1:3)", "defect": "one added H", "method": "Plane-wave PAW DFT in VASP 6.6.1, with the potentials In_d, Ga_d_GW, Zn, O and H, at 450 eV, in a periodic amorphous cell of about 72 metal atoms, made self-consistent at the one k-point (¼, ¼, ¼). Each run begins with a rough one in PBEsol, which in a charged cell gives a BRMIX warning, as it starts from neutral atoms. Every run is a single point at a structure that r²SCAN relaxed in our DFT code, in a cell that a learned potential had quenched. A defect's structure is a minimum from a search about one site. It needn't be the lowest there, nor its charge the stable one. The cell has one defect for about 100 O, and a uniform background cancels any charge. Its O are matched to the perfect film's by the least movement, which also names any vacant site, and a distance from the defect is from the nearest of that site and its H. r²SCAN and LAK are meta-GGAs, and HSE06 is a screened hybrid. A hyperfine coupling, as ESR or ENDOR sees it, is between the cell's one unpaired electron and a nucleus, with the atoms at rest, scalar relativity and no spin–orbit coupling. It has an isotropic (Fermi contact) part and a dipolar one, and its principal values include both. The core's polarisation is included for O, and left out for the metals. The nuclear g-factors are 5.586 for ¹H, −0.758 for ¹⁷O, 1.231 for ¹¹⁵In, 1.344 for ⁶⁹Ga and 0.350 for ⁶⁷Zn, from PySCF's table. An atom's spin is that within its own sphere, so the atoms' spins add up to less than one, and H's small sphere holds only about 37% of a neutral H atom's. The spread is the share of the atoms over which the spin lies, by the participation ratio of their spins' sizes. The pattern's standard deviation is that in field of all the ESR lines together, resolved splittings included, from the couplings of all the cell's In, Ga and H, taken as those isotopes, over all directions, at a g of 2 and in a much greater field. It isn't one line's width, and where one nucleus gives most of it, ESR may see separate lines. In, Ga and Zn count as bonded to O within 2.65, 2.35 and 2.5 Å, and to H within 2.45, 2.2 and 2.25, and H to O within 1.3.", "film's_making": "The film is modelled by 7 cubic, periodic and stoichiometric cells of 162 atoms, with no surface and no hydrogen of their own. A learned potential cooled each from a melt, at 10 K/ps from 1,900 to 700 K, at no pressure. 3 more of this film's cells were dropped for beginning to crystallise. r²SCAN relaxed the cells to zero pressure, though a cube keeps a shear stress of about 1 GPa, and aged them: it put a vacancy (neutral, and +2) or a proton at each O, or a hydride beside each metal atom, relaxed, undid that and relaxed again, and kept any form that was over 0.04 eV lower with no O–O or metal–metal bond. A wider search can still find lower ones. A sputtered or ALD film isn't made so, and its structure may differ.", "known_errors": "Such a form is almost never the stable one, and many sites have none. Of about 2,100, 99% lay over the mean of the two neighbouring charges in HSE06, and a neutral H atom by 1.7 to 3.2 eV. In eight small radicals in r²SCAN, each element's largest principal values were on average within 3% of those of PySCF with all electrons. In another, whose spin lies in a p orbital of O, r²SCAN's isotropic part there was 50% too large, and HSE06's 4%. At a Zn with spin in its d shell, the core's term that is left out can exceed the isotropic coupling. In six defects' cells in r²SCAN, four k-points moved the largest isotropic coupling by at most 3%, though in three the gap closed, so a larger cell, which wasn't tried, might not hold the electron so. LAK's and HSE06's values are at r²SCAN's structure, and would differ at their own. No second code has repeated a film.", "lab_check": "Against the largest principal values at ten nuclei, of interstitial Zn in ZnSe, H in CaF₂, muonium in MgO and the radicals ZnH, GaO and InO, HSE06's median miss was 5%, with eight within 30%, which passes our bars of 15% and three quarters. r²SCAN's was 5%, and LAK's 6%. But the only Ga and In among them, in GaO and InO, were 46 and 68% too small in HSE06, 30 and 44% in r²SCAN, and 10 and 12% in LAK. We found no measured coupling of a vacancy, or in a film.", "series": "Hyperfine couplings: added H atoms in amorphous In–Ga–Zn oxide (In:Ga:Zn = 2:1:3)", "cell": {"name": "cell 4, site 109", "atoms_with_no_defect": "In24 Ga12 Zn36 O90", "side_Å": 12.63, "film's_density_g/cm³": 6.06}, "charge": "0", "hydrogen_is": "H on metal", "about_this_form": ["This form is a minimum in r²SCAN, but not in HSE06. Relaxing it in HSE06 in our DFT code led to another structure, with a move of 1.6 Å and a formation energy about 2.3 eV lower, whose highest electron lies in the conduction band. All values here, HSE06's included, are at r²SCAN's structure."], "electrons": "one fewer than O²⁻, OH⁻, H⁻ and H₂ need, as with a neutral H atom or a hole on O", "spin's_spread": {"r²SCAN": 0.074, "LAK": 0.073, "HSE06": 0.055}, "atom_with_the_most_spin_in_its_sphere": {"r²SCAN": "O 76", "LAK": "O 76", "HSE06": "O 76"}, "nuclei,_which_are_any_H_and_the_atoms_with_the_most_spin_or_contact_density": [{"nucleus": "¹H of atom 162", "neighbours_(and_how_many_O_each_metal_has)": "Zn at 1.61 Å (3 O), Zn at 1.74 Å (4 O), Zn at 1.88 Å (4 O); nearest O at 2.17 and 2.47 Å", "spin_in_s,_p_and_d": {"r²SCAN": "0.110 0.001 0.000", "LAK": "0.110 0.001 0.000", "HSE06": "0.146 0.000 0.000"}, "isotropic_coupling_MHz": {"HSE06": 563}, "principal_values_MHz": {"HSE06": [561, 562, 567]}}, {"nucleus": "¹⁷O of atom 76", "neighbours_(and_how_many_O_each_metal_has)": "Zn at 1.93 Å (4 O), Zn at 2.01 Å (4 O), In at 2.13 Å (6 O), Zn at 2.14 Å (4 O); H at 2.17 Å", "from_the_defect_Å": 2.17, "in_the_perfect_film": "Zn at 1.96 Å (4 O), Zn at 1.97 Å (4 O), Zn at 1.97 Å (4 O), Zn at 2.03 Å (4 O)", "moved_from_there_Å": 1.2, "spin_in_s,_p_and_d": {"r²SCAN": "0.006 0.144 0.000", "LAK": "0.007 0.151 0.000", "HSE06": "0.008 0.180 0.000"}, "isotropic_coupling_MHz": {"HSE06": -52}, "principal_values_MHz": {"HSE06": [-17, -18, -120]}}, {"nucleus": "¹⁷O of atom 106", "neighbours_(and_how_many_O_each_metal_has)": "Zn at 1.88 Å (4 O), Zn at 1.93 Å (3 O), In at 2.13 Å (6 O)", "from_the_defect_Å": 2.49, "in_the_perfect_film": "Zn at 1.89 Å (4 O), Zn at 1.97 Å (4 O), In at 2.14 Å (6 O)", "moved_from_there_Å": 0.19, "spin_in_s,_p_and_d": {"r²SCAN": "0.003 0.085 0.000", "LAK": "0.003 0.086 0.000", "HSE06": "0.004 0.090 0.000"}, "isotropic_coupling_MHz": {"HSE06": -25.0}, "principal_values_MHz": {"HSE06": [-7.8, -8.1, -59.2]}}, {"nucleus": "⁶⁷Zn of atom 50", "neighbours": "O at 1.88, 1.93 and 1.99 Å; H at 1.61 Å; nearest metal In at 2.94 Å", "from_the_defect_Å": 1.61, "in_the_perfect_film": "O at 1.95, 1.96, 1.97 and 2.02 Å; nearest metal Zn at 2.95 Å", "moved_from_there_Å": 0.27, "spin_in_s,_p_and_d": {"r²SCAN": "0.007 0.027 0.043", "LAK": "0.007 0.027 0.045", "HSE06": "0.007 0.033 0.042"}, "isotropic_coupling_MHz": {"HSE06": 24.2}, "principal_values_MHz": {"HSE06": [12.1, 15.4, 45.3]}}, {"nucleus": "⁶⁷Zn of atom 58", "neighbours": "O at 1.92, 1.95, 2.01 and 2.10 Å; H at 1.74 Å; nearest metal Zn at 2.64 Å", "from_the_defect_Å": 1.74, "in_the_perfect_film": "O at 1.88, 1.94, 1.97 and 2.23 Å; nearest metal Zn at 2.61 Å", "moved_from_there_Å": 0.49, "spin_in_s,_p_and_d": {"r²SCAN": "-0.010 -0.008 0.073", "LAK": "-0.010 -0.010 0.077", "HSE06": "-0.013 -0.010 0.067"}, "isotropic_coupling_MHz": {"HSE06": -55.4}, "principal_values_MHz": {"HSE06": [-47.7, -48.9, -69.5]}}, {"nucleus": "⁶⁷Zn of atom 71", "neighbours": "O at 1.92, 1.93, 1.99 and 2.14 Å; H at 1.88 Å; nearest metal Zn at 2.64 Å", "from_the_defect_Å": 1.88, "in_the_perfect_film": "O at 1.88, 1.96, 1.97 and 2.03 Å; nearest metal Zn at 2.61 Å", "moved_from_there_Å": 0.17, "spin_in_s,_p_and_d": {"r²SCAN": "-0.004 -0.003 0.029", "LAK": "-0.004 -0.003 0.030", "HSE06": "-0.005 -0.003 0.025"}, "isotropic_coupling_MHz": {"HSE06": -21.3}, "principal_values_MHz": {"HSE06": [-14.4, -23.8, -25.6]}}, {"nucleus": "¹¹⁵In of atom 16", "neighbours": "O at 2.11, 2.12, 2.13, 2.13, 2.33 and 2.35 Å; nearest metal Ga at 3.06 Å", "from_the_defect_Å": 3.94, "in_the_perfect_film": "O at 2.06, 2.07, 2.10, 2.23 and 2.24 Å; nearest metal Ga at 3.01 Å", "moved_from_there_Å": 0.11, "spin_in_s,_p_and_d": {"r²SCAN": "-0.003 0.000 0.004", "LAK": "-0.003 0.000 0.004", "HSE06": "-0.003 0.001 0.004"}, "isotropic_coupling_MHz": {"HSE06": -96}, "principal_values_MHz": {"HSE06": [-87, -99, -101]}}], "ESR_pattern's_standard_deviation_mT": {"whole": {"r²SCAN": 12.2, "LAK": 11.9, "HSE06": 14.9}, "without_the_nucleus_that_adds_most": {"r²SCAN": 9.1, "LAK": 9.1, "HSE06": 10.9}}, "run_times": ["r²SCAN single point with spin, and hyperfine couplings, in VASP (163 atoms): 2,264 s on 16 vCPUs (Intel Xeon).", "LAK single point with spin, and hyperfine couplings, in VASP (163 atoms): 3,800 s on 16 vCPUs (AMD EPYC).", "HSE06 single point with spin, and hyperfine couplings, in VASP (163 atoms): 3,685 s on 32 vCPUs (AMD EPYC)."]}